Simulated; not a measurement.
{"material": "amorphous Zr₅₈Hf₂₇La₁₅ oxynitride with 28% N", "nominal_atomic_percent": {"Hf": 10.04, "La": 5.58, "N": 17.59, "O": 45.22, "Zr": 21.57}, "how_its_cells_were_made": "The learned potential PET-MAD-S 1.6 cooled 6 melts of about 100 atoms (starting temperature 4200 to 4500 K) at 91 to 290 K/ps, with its pressure corrected to DFT's, to 45% of their starting temperature, and then to 300 K in a few ps. VASP, in r²SCAN+rVV10 without spin, then relaxed each glass's atoms and volume at 0 K. Springs kept the hot anions from pairing. So fast a quench leaves more disorder than a real glass has, and the composition may really crystallise or unmix.", "cell": "Number 6 of 6. One cell's values scatter about the glass's.", "atoms_in_the_cell": {"Hf": 10, "La": 5, "N": 17, "O": 44, "Zr": 21}, "structure": {"method": "A learned potential's quench, last relaxed in r²SCAN+rVV10 by our DFT code.", "cubic_cell_side_angstrom": 10.95, "positions_angstrom": {"Hf": [[7.9, 2.32, 8.06], [7.39, 10.26, 6.02], [4.7, 8.85, 0.53], [2.59, 0.73, 2.23], [10.49, 5.68, 4.5], [10.95, 1.17, 9.79], [5.13, 10.16, 8.42], [9.95, 6.55, 1.47], [2.83, 0.26, 10.2], [9.99, 5.24, 9.4]], "La": [[3.93, 6.3, 9.57], [1.14, 3.54, 1.22], [10.06, 10.53, 1.87], [5.39, 1.85, 5.38], [3.6, 2.92, 8.17]], "N": [[8.96, 4.16, 7.84], [6.27, 9.5, 10.19], [7.97, 9.13, 7.58], [5.34, 8.83, 2.62], [8.0, 6.81, 2.28], [1.73, 2.34, 3.37], [3.71, 5.4, 7.38], [4.99, 5.96, 1.91], [1.18, 0.71, 0.68], [1.04, 4.6, 5.53], [0.45, 7.18, 5.77], [8.69, 5.23, 0.07], [0.45, 6.09, 10.82], [4.14, 0.3, 3.78], [3.96, 10.66, 1.0], [9.42, 3.96, 5.19], [6.65, 3.86, 1.54]], "O": [[8.74, 9.19, 4.92], [9.99, 1.74, 8.11], [6.36, 5.89, 4.96], [3.27, 8.02, 6.36], [5.95, 6.98, 10.39], [9.21, 2.01, 2.4], [10.82, 7.49, 3.21], [2.12, 5.1, 2.65], [2.32, 10.2, 5.61], [10.6, 1.66, 5.43], [2.81, 2.38, 5.93], [6.36, 3.28, 7.17], [7.07, 3.4, 4.51], [4.48, 3.28, 3.82], [6.97, 0.59, 4.11], [1.68, 7.51, 8.56], [10.37, 4.89, 2.52], [7.8, 9.85, 2.26], [0.94, 10.63, 3.43], [6.82, 0.54, 8.43], [0.73, 4.71, 8.18], [2.89, 7.61, 0.68], [6.7, 6.17, 7.53], [9.31, 0.26, 10.67], [3.42, 2.43, 1.22], [10.34, 3.03, 10.6], [7.49, 2.47, 10.08], [0.14, 9.54, 6.62], [3.25, 0.04, 8.0], [6.05, 8.55, 5.19], [8.89, 6.51, 5.57], [6.48, 1.16, 1.03], [4.64, 1.3, 9.77], [8.02, 1.28, 6.23], [5.34, 10.58, 6.39], [5.27, 8.14, 7.98], [2.69, 8.38, 3.68], [1.84, 1.98, 9.33], [1.04, 10.16, 9.35], [4.47, 4.12, 10.04], [10.5, 8.5, 0.71], [3.87, 5.85, 4.49], [3.58, 9.25, 9.7], [9.32, 7.0, 8.57]], "Zr": [[7.3, 8.29, 3.45], [1.12, 7.97, 10.54], [1.76, 6.03, 6.92], [8.74, 2.17, 4.4], [8.49, 3.19, 0.79], [5.74, 4.72, 3.43], [3.31, 6.69, 2.65], [5.83, 10.88, 2.52], [7.7, 4.81, 6.16], [10.63, 3.38, 6.8], [1.48, 1.09, 4.99], [4.17, 9.45, 4.74], [1.97, 9.41, 7.57], [0.92, 8.73, 4.55], [9.58, 8.09, 6.71], [2.6, 3.95, 4.34], [5.15, 2.73, 0.35], [7.19, 7.7, 8.78], [4.99, 6.73, 6.35], [6.85, 5.88, 0.88], [7.32, 0.24, 10.39]]}}, "density": {"method": "The volume that VASP's r²SCAN+rVV10 gave after the learned potential's quench.", "known_error": "It was 4% from the measured density (root mean square) in 45 oxide glasses and dense films.", "g_per_cm3": 6.75}, "thermal_conductivity": {"method": "Calculated by the harmonic theory of Allen and Feldman, in r²SCAN+rVV10 without spin, by our plane-wave PAW DFT code. That relaxed the cell's atoms again at its volume, to 0.003 eV/Å, and found its force constants by perturbation theory, at 500 eV and Γ. They were interpolated to 4×4×4 wavevectors, with the long-ranged forces of the Born charges. A mode's diffusivity sums its couplings to the others by the heat flux, and we gave that sum's delta function a Gaussian's standard deviation of 1.1 meV, which is four spacings of the lower half of the modes. The modes have Bose–Einstein statistics, and the structure is frozen at every temperature. Anharmonicity, the long free paths of sound waves, any electrons' heat and a film's interfaces are left out.", "known_error": "It usually reads low, and it failed its check on films. For about 55 bulk oxide glasses at room temperature, it gave a median 0.8 of the measured value, and 0.65 to 1.1 for eight in ten. About a quarter of those were measured as diffusivities, which we multiplied by our own heat capacities. For 19 oxide and nitride films the median was 0.8 too, but that range was 0.5 to 1.6, and it predicted the changes between one laboratory's films no better than assuming none. In–Zn and In–Ga–Zn oxides read 0.45 to 0.75, and no oxide of Hf or Zr could be checked. Other temperatures are nearly unchecked, and the cold values can be much lower still, as Si₃N₄'s was at 100 K.", "at_300_k_w_per_m_k": 0.86, "along_x_y_and_z_at_300_k_w_per_m_k": [0.843, 0.815, 0.921], "by_temperature_w_per_m_k": {"100 K": 0.434, "150 K": 0.599, "200 K": 0.718, "250 K": 0.801, "300 K": 0.86, "400 K": 0.931, "500 K": 0.969, "600 K": 0.992}}, "dielectric_response": {"method": "Perturbation theory in r²SCAN+rVV10 by our DFT code, on a shifted 2×2×2 mesh, with the ions' part from the harmonic modes at Γ. One soft mode can dominate that part in a cell.", "known_error": "These weren't themselves checked against measurements. In 356 oxide cells both constants were a median 2% above those of a method in VASP, whose static constant erred by about 25% against measured oxides. That one was 1.6 to 1.8 times too high for five of nine films with much La or Zr, and only 0.4 to 0.6 of the four highest measured constants, those of Nb₂O₅, SrTa₂O₆, LaLuO₃ and a bismuth borate.", "electronic_dielectric_constant": 5.44, "static_dielectric_constant": 26.2, "mean_born_charges_e": {"Hf": 4.95, "La": 4.42, "N": -3.36, "O": -2.68, "Zr": 4.93}}, "notes_on_the_results": {"remarks": ["1 of the 6 melts showed Bragg peaks at first, and ended amorphous only when cooled again, faster."]}, "run_times": ["r²SCAN+rVV10 relaxation, perturbation theory with a field and Allen–Feldman sums in our DFT code (97 atoms): 709 s on 16 vCPUs (AMD EPYC)."]}